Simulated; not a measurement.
{"formula": "V4As3", "space_group": "Cmcm", "property": "Bader charges", "method": {"name": "r²SCAN, with Bader's analysis of the density", "program": "our DFT code", "known_error": "In our tests on over 100 crystals, our DFT code's and VASP's mean charges of an element differed by 0.01 e in the median, and by about 0.3 e at most, in perchlorates, where our DFT code's match a calculation with all the electrons."}, "notes": ["Sites are numbered by element in the order of the structure's list, and are given only where an element's atoms differ by 0.05 e or more.", "A Bader charge is not an oxidation state: in a salt it's usually smaller, and in an alloy it also counts how the atoms share the space.", "Our own script averages the atoms' charges, and gives any maximum of the density on a bond between two like atoms of a non-metal or metalloid to those atoms.", "Electrons between the atoms, as in an electride, count as an atom's unless the density has a maximum there.", "The remaining notes are on the crystal's structure and ground state.", "A real form can lie above another if it is made at high pressure or temperature. DFT can also misrank two forms, as r²SCAN puts rutile above anatase, and hcp Co above bcc.", "r²SCAN can give a metal moments that are too large, or that the real one lacks, and can choose the wrong order."], "caution": "The crystal's structure or ground state is in some doubt; see the notes after the results.", "values": {"mean_charges_e": {"V": 0.98, "As": -1.31}, "charges_of_unlike_sites_e": {"V1": 0.66, "V2": 1.13, "V3": 1.12, "V4": 0.97, "V5": 0.95, "As1": -1.14, "As2": -1.13, "As3": -1.35, "As4": -1.45}, "mean_basin_volumes_Å3": {"V": 11.1, "As": 21.1}}, "structure": {"cell": {"a": 3.369, "b": 13.831, "c": 18.453}, "sites": [["V", "4a", 0, 0, 0], ["V", "4c", 0, 0.0587, 0.25], ["V", "8f", 0, 0.2634, 0.164], ["V", "8f", 0, 0.3397, 0.5292], ["V", "8f", 0, 0.464, 0.1149], ["As", "4c", 0, 0.4197, 0.25], ["As", "4c", 0, 0.6965, 0.25], ["As", "8f", 0, 0.096, 0.1181], ["As", "8f", 0, 0.163, 0.5758]], "relaxed_in": "r²SCAN", "starting_structure": "a calculated one from the Materials Project"}, "ground_state": {"method": "r²SCAN", "program": "our DFT code", "energy_above_hull_meV_per_atom": 23, "magnetic_order": "antiferromagnetic"}, "notes_on_the_results": {"notes": ["The remaining notes are on the crystal's structure and ground state.", "The crystal lies 23 meV per atom above another structure of this formula, a measured one (COD 1527137) in space group C2/m."]}, "run_times": {"this_property": ["Our DFT code, r²SCAN single point with Bader charges (56 atoms, 162 k-points, spin-polarised): 23 min on 16 vCPUs (AMD EPYC)."]}}